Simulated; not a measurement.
{"formula": "Ca2HfSnO6", "space_group": "P2_1/c", "property": "effective masses", "method": {"name": "r²SCAN without spin–orbit coupling or phonons, as the bare bands' conductivity masses, averaged over each edge's carriers at 300 K", "program": "The DFT code and BoltzTraP2 26.3.1", "known_error": "We have no test on bands as narrow as its holes', whose masses depend strongly on the functional, and whose real carriers often hop as small polarons, while in our tests the electrons' masses of 12 semiconductors were 8% off HSE06's."}, "notes": ["A carrier's mass is the harmonic mean over directions.", "The distance to the next band is the least at one k-point, among the states within 0.1 eV of the edge.", "Spin–orbit coupling on its heavy atoms can change the masses markedly.", "Coordinates of k are in the reciprocal axes of the conventional cell.", "The remaining notes are on the crystal's structure and ground state.", "The gap in r²SCAN is typically 20 to 30% too narrow, by our tests."], "values": {"electron_mass_mₑ": 0.66, "electron_masses_by_direction_mₑ": {"at 6° from the normal to the ab plane": 0.59, "along b": 0.63, "at 6° from a": 0.78}, "electron_density_of_states_mass_mₑ": 0.76, "effective_density_of_conduction_states_at_300_K_per_cm3": 1.7e+19, "conduction_bottom_at": "Γ", "distance_to_the_next_conduction_band_eV": 0.04, "hole_mass_mₑ": 4.1, "hole_masses_by_direction_mₑ": {"at 26° from [101]": 3.5, "along b": 3.7, "at 9° from [10−1]": 5.4}, "hole_density_of_states_mass_mₑ": 11, "effective_density_of_valence_states_at_300_K_per_cm3": 9.1e+20, "valence_top_at": "zone-boundary point k = (0.5, 0, 0)", "distance_to_the_next_valence_band_eV": 0.0}, "structure": {"cell": {"a": 5.535, "b": 5.707, "c": 9.663, "beta": 124.79}, "sites": [["Ca", "4e", 0.2644, 0.051, 0.751], ["Hf", "2a", 0, 0, 0], ["Sn", "2d", 0.5, 0, 0.5], ["O", "4e", 0.1489, 0.0371, 0.2511], ["O", "4e", 0.2548, 0.7017, 0.0545], ["O", "4e", 0.3551, 0.2023, 0.053]], "relaxed_in": "r²SCAN", "starting_structure": "a calculated one from the Alexandria database"}, "ground_state": {"method": "r²SCAN", "program": "dft", "energy_above_hull_meV_per_atom": 0, "magnetic_order": "none"}, "notes_on_the_results": {"notes": ["The interpolation failed our checks on a uniform k-mesh of 216 points, so these masses are from one of 540, with any finer points near the band edges."]}, "run_times": {"this_property": ["r²SCAN single point with band energies, 11 runs (20 atoms, 36 k-points): from 14 s (bands at 67 k-points) to 52 s (bands at 760 k-points) on 16 vCPUs (AMD EPYC), summing to 5.1 min.", "r²SCAN single point with band energies (20 atoms, 36 k-points, bands at 9 k-points): 12 s on 4 vCPUs (AMD EPYC).", "BoltzTraP2, band interpolation and Boltzmann transport (20 atoms, 12 bands, 589 irreducible k-points): 31 s on 4 vCPUs (Intel Xeon).", "BoltzTraP2, band interpolation and Boltzmann transport (20 atoms, 12 bands, 2,064 irreducible k-points): 3.2 min on 32 vCPUs (AMD EPYC).", "Together these used 3.1 vCPU-hours."]}}